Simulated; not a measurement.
{"formula": "Ag5Zn2In2", "space_group": "P-1", "property": "electric field gradients and quadrupole couplings", "method": {"name": "r²SCAN", "program": "dft", "known_error": "In our tests on 74 crystals, 83 quadrupole couplings of various elements lay typically 10% from the measured ones, and within 25% four times in five, though small ones can be far off."}, "notes": ["The gradients are for atoms at rest. Vzz is the tensor's principal value of largest size. A coupling is the size of eQVzz/h, for the isotope's tabulated quadrupole moment Q (Stone, IAEA, INDC(NDS)-0833, 2021). A site's number counts its element's sites in the structure's order.", "Spin–orbit coupling is left out, which can move the gradients at and beside In. In our tests it moved some heavy elements' by next to nothing, and Bi's in Bi₂Se₃ by over half."], "caution": "Some of these results are doubtful; see the notes after them.", "values": {"sites": {"Ag1": {"Vzz_1e21_V_per_m2": -2.73, "asymmetry": 0.09}, "Ag2": {"Vzz_1e21_V_per_m2": 2.35, "asymmetry": 0.21}, "Ag3": {"Vzz_1e21_V_per_m2": 2.28, "asymmetry": 0.5}, "Zn": {"Vzz_1e21_V_per_m2": -0.88, "asymmetry": 0.36, "isotope": "67Zn", "quadrupole_coupling_size_MHz": 2.6, "highest_NQR_line_MHz": 0.761}, "In": {"Vzz_1e21_V_per_m2": -2.87, "asymmetry": 0.77, "Vzz_axis": "at 66° to its shortest bond (to Ag)", "isotope": "115In", "quadrupole_coupling_size_MHz": 53.5, "highest_NQR_line_MHz": 8.47}}}, "structure": {"cell": {"a": 4.92, "b": 5.272, "c": 7.434, "alpha": 94.84, "beta": 103.7, "gamma": 117.93}, "sites": [["Ag", "1a", 0, 0, 0], ["Ag", "2i", 0.1228, 0.2283, 0.663], ["Ag", "2i", 0.4366, 0.8591, 0.6507], ["Zn", "2i", 0.2096, 0.42, 0.3445], ["In", "2i", 0.3384, 0.6767, 0.011]], "relaxed_in": "r²SCAN", "starting_structure": "a calculated one from the Alexandria database"}, "ground_state": {"method": "r²SCAN", "program": "dft", "energy_above_hull_meV_per_atom": 81, "magnetic_order": "none"}, "notes_on_the_results": {"notes": ["By Löwdin's projections, In's p orbital along the axis of Vzz holds 0.95 electrons, and the two across it 0.86 each on average. These counts move charge from anions to cations, so they compare only between sites with like neighbours, and to about 0.03 electron. In our tests an imbalance of under 0.2 electron followed the gradient poorly.", "At Ag1, Ag2, Ag3 and Zn, a coarser mesh of k-points may change the gradient by up to a quarter, or by 0.04 × 10²¹ V/m² where it is small."]}, "run_times": {"this_property": ["r²SCAN single point with electric field gradients, 2 runs (9 atoms): 37 s (1,248 k-points) and 66 s (2,720 k-points) on 16 vCPUs (AMD EPYC).", "r²SCAN single point (9 atoms, 600 k-points): 29 s on 16 vCPUs (AMD EPYC).", "Together these used 35 vCPU-minutes."]}}